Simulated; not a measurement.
{"property": "adsorption energy", "adsorbate": "SiCl2", "adsorbate_name": "silicon dichloride", "adsorbate_formula": "Cl2Si", "surface": "α-cristobalite SiO₂(101) with 4.9 single silanols per nm²", "series": ["Adsorption of SiClx on α-cristobalite SiO₂(101) with 4.9 single silanols per nm², changing the number of Cl", "Adsorption of SiCl2 on hydroxylated crystalline oxides, changing the oxide", "Adsorption of SiCl2 on hydroxylated SiO₂, changing its form and face", "Adsorption of SiCl2 on the metals, nitrides and oxides that meet in selective deposition, changing the surface"], "definition": "The energy of the slab with one adsorbate, less those of the relaxed clean slab and the free adsorbate, so that a negative one means binding. It has no zero-point, thermal or spin–orbit term.", "method": "Plane-wave PAW DFT in our DFT code, with a dipole correction and Gaussian smearing of 0.01 eV, extrapolated to none. r²SCAN+rVV10 relaxed the slabs at a cutoff of 570 eV with the Γ point. rev-vdW-DF2, RPBE-D3, HSE06-D3 and ωB97M-V are self-consistent single points on those structures, at 510 eV (570 for ωB97M-V). D3 is the dftd3 library's, with zero damping for RPBE and Becke–Johnson damping for HSE06. VASP 6.6.1 repeated the main single points at 600 eV, from two starts of the spins and with a free moment. The free adsorbate is in a box, at Γ. Our DFT code's cutoffs are the middle of a smooth edge, and its single points have its search for lower electronic states. The slab's runs have no spin, and that with the adsorbate was tested for a magnetic state.", "slab": "The slab was cut from the bulk crystal, with two sheets of tetrahedra. Its lowest layers are held at the bulk's places, and their cut bonds are capped with H. Its top was annealed with the learned potential PET-MAD-S 1.6, and r²SCAN+rVV10 then chose among several forms. Its cell has 64 O, 32 Si and 16 H, and one adsorbate on one side, which is 0.61 per nm².", "search": "The learned potential PET-MAD with D3 proposed poses from 80 starts and 24 further moves, and a second search proposed other sites for a product. DFT took a few steps in 10 trials, and went on to relax 6. The search was for the whole molecule, and didn't look for its reactions, whose products may lie much lower. Starts were put in contact, so a barrier may lie between the gas and a structure here.", "known_errors": "Against 14 measured energies of small molecules on hydroxylated silica, r²SCAN+rVV10 failed our check. It missed them by 0.51 eV on average (95% of their mean), mostly binding too strongly, and changes between like cases by 0.30 eV (326%). The other methods' errors in the energies were 83% in rev-vdW-DF2, 78% in RPBE-D3, 101% in HSE06-D3 and 93% in ωB97M-V. All but one of those cases set a powder against the best site of a small patch of glass, which has deep hollows and strained Si. They leave out additions across a Si–O bond, by a rule made after the first results. On quartz, the one crystal, r²SCAN+rVV10's error was 5%. None of those adsorbates had Cl or Si. In 76 adsorptions of molecules on silicon and, less often, its oxide and nitride, mostly weak ones, the mean differences from our values corrected to CCSD(T) were 8% (0.05 eV) for r²SCAN+rVV10, 10% for rev-vdW-DF2, 12% for ωB97M-V, 15% for RPBE-D3 and 17% for HSE06-D3. In 70 random cases, two searches that were at least as thorough as this one differed by over 0.05 eV in five (by up to 1.2 eV, or about 50%), and in a sixth only one of them found a minimum with the molecule whole. So a lower structure is missed in a few per cent or more. In 25 cases, 1.3 to 2 times the area moved the energy by 0.02 eV on average (1%), and 0.19 at most. In 27 cases on nine crystalline faces, a slab half as thick again moved it by 0.01 eV on average (1%) and 0.08 at most, but on rutile TiO₂(110) the thickness moved it by up to 0.3 eV (12%).", "adsorption_energy_eV": {"r²SCAN+rVV10": -0.87, "rev-vdW-DF2": -0.75, "RPBE-D3": -0.63, "HSE06-D3": -0.93, "ωB97M-V": -0.83, "r²SCAN+rVV10 in VASP": -0.87}, "agreement": "The 5 functionals agree on the sign. They span 0.30 eV, or 34% of r²SCAN+rVV10's value.", "lower_product_from_another_start": {"about": "So in r²SCAN+rVV10 the whole adsorbate is at best metastable. The barrier to this wasn't calculated and may be high, and other products may lie lower.", "binding": "It has become Cl2HOSi (with OH from the slab, bonded to the surface's Si). Within the slab 1 Si–O bond opened.", "energy_from_the_same_zero_eV": {"r²SCAN+rVV10": -1.9, "rev-vdW-DF2": -1.6, "RPBE-D3": -1.58, "HSE06-D3": -1.96, "ωB97M-V": -1.61}}, "in_r²SCAN+rVV10": {"geometry": {"about": "A bond here is a distance within 0.4 Å of the sum of two covalent radii, or 0.3 Å with H.", "binding": "Its Si is bonded to 1 O of the surface. It accepts 2 hydrogen bonds.", "bonds_to_the_surface": {"adsorbate Si (which had bonds to 2 Cl) to surface O (which had bonds to 1 H and 1 Si)": {"ang": [1.99], "bond_index_ICOBI": [0.43]}}, "hydrogen_bonds_ang": [{"surface O–H···Cl": 2.23}, {"surface O–H···Cl": 2.45}], "height_of_its_lowest_Cl_over_the_outermost_O_ang": 1.4, "its_most_changed_bonds_free_and_adsorbed_ang": {"Si–Cl": [[2.08, 2.169], [2.079, 2.153]]}, "angles_free_and_adsorbed_deg": {"at its bonded Si": [[101.5], [100.5]]}, "largest_move_in_the_slab_but_for_H_ang": {"O": 0.35}, "shortest_distance_to_its_periodic_images_ang": 9.95}, "parts_of_the_energy_eV": {"straining_the_slab": 0.29, "straining_the_adsorbate": 0.09, "joining_the_two_in_those_shapes": -1.25}, "rVV10's_term_within_the_whole_eV": -0.21, "bader_charges_e": {"net_on_the_adsorbate's_atoms": 0.04, "at_its_closest_bonds_before_and_after": {"adsorbate Si (which had bonds to 2 Cl)": [1.51, 1.58], "surface O (which had bonds to 1 H and 1 Si)": [-1.45, -1.52]}}, "dipole_of_the_free_adsorbate_debye": 0.78, "shift_of_the_vacuum_level_on_adsorption_eV": 0.35, "vibrations": {"about": "Harmonic and unscaled. The slab is fixed but for atoms bonded to the adsorbate (unless 6.5 or more times as heavy as their partner), so some modes are partly the slab's. The zero-point change is with all of it fixed. The adsorbed list has only modes with over 12% of their kinetic energy on the adsorbate, so it may lack the Si–O stretching against the surface, in which mostly the slab's lighter atom moves. Modes against the surface are rough, and those under 100 cm⁻¹ aren't listed.", "free_per_cm": [509, 504, 197], "adsorbed_per_cm": [447, 419, 300, 218, 181, 130], "change_of_zero_point_energy_on_adsorption_eV": 0.03}, "other_relaxed_structures": [{"binding": "Its Si is bonded to 1 O of the surface. It accepts 1 hydrogen bond.", "closest_bonds": ["adsorbate Si (which had bonds to 2 Cl) to surface O (which had bonds to 1 H and 1 Si), 1.97 Å"], "energy_from_the_same_zero_eV": -0.82}], "structure": {"about": "In Å, from the slab's nearest atom, with z along the outward normal.", "cell_ang": [[12.857, 0.0, 0.0], [-2.052, 12.692, 0.0], [0.0, 0.0, 29.0]], "adsorbate": ["Si -0.13 0.48 1.93", "Cl -1.10 2.34 1.46", "Cl -1.85 -0.83 2.14"], "nearest_atoms_of_the_slab": ["O 0.00 0.00 0.00", "H -3.20 -0.34 0.44", "H -3.31 2.89 0.54", "H -0.01 -0.98 -0.11", "O -3.67 0.03 -0.32", "O -1.21 1.68 -1.72", "O -3.96 3.46 0.12", "Si 0.14 0.88 -1.43", "O 1.40 1.87 -1.30", "O 0.24 -3.01 -0.37"]}}, "orbital_levels_from_the_vacuum_eV": {"about": "A thin slab's edges differ from a thick crystal's, and may be those of either face. An empty level within 1.2 eV of the vacuum is left out.", "r²SCAN+rVV10": {"clean_slab_over_the_whole_zone": {"highest_filled": -8.31, "lowest_empty": -1.59}, "free_adsorbate": {"highest_filled": -6.88, "lowest_empty": -3.58}, "with_the_adsorbate_on_the_mesh": {"highest_filled": -6.34, "lowest_empty": -1.91, "shares_of_those_on_the_adsorbate": [0.89, 0.23]}}, "HSE06": {"clean_slab_over_the_whole_zone": {"highest_filled": -9.17, "lowest_empty": -1.4}, "free_adsorbate": {"highest_filled": -7.41, "lowest_empty": -3.29}, "with_the_adsorbate_on_the_mesh": {"highest_filled": -6.82, "lowest_empty": -1.66, "shares_of_those_on_the_adsorbate": [0.9, 0.19]}}}, "runs_below": "They are those on the slab with its adsorbate, and any that ran out of memory. The references' had like inputs, and are left out with their warnings. The first steps were stopped after six on purpose, which our DFT code can call a failure.", "run_times": ["search for poses with the learned potential PET-MAD-S 1.6.0 and D3 (115 atoms): 768 s on 16 vCPUs (AMD EPYC).", "r²SCAN+rVV10 first steps from several poses in our DFT code, 3 runs (115 atoms): 168 to 314 s each on 8 vCPUs (AMD EPYC).", "r²SCAN+rVV10 relaxation in our DFT code, 6 runs (115 atoms): 54 to 188 s each on 8 vCPUs (AMD EPYC).", "relaxations with a learned potential, and not DFT (115 atoms): 30 s on one shared H100.", "r²SCAN+rVV10 forces at displaced structures, for vibrations, in our DFT code (115 atoms): 669 s on 8 vCPUs (AMD EPYC).", "r²SCAN+rVV10 single point in our DFT code, 3 runs (115 atoms): 115 to 204 s each on 8 vCPUs (AMD EPYC).", "rev-vdW-DF2 and RPBE single points in our DFT code, 2 runs (115 atoms): 38 to 46 s each on 8 vCPUs (AMD EPYC).", "HSE06 single point in our DFT code, 2 runs (115 atoms): 13 to 17 s each on one H200.", "ωB97M-V single point in our DFT code, 2 runs (115 atoms): 20 to 21 s each on one H200."]}